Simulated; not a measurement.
{"formula": "Sr2ZnGe3", "space_group": "Fmmm", "property": "Bader charges", "method": {"name": "r²SCAN, with Bader's analysis of the density", "program": "our DFT code", "known_error": "In our tests on over 100 crystals, our DFT code's and VASP's mean charges of an element differed by 0.01 e in the median, and by about 0.3 e at most, in perchlorates, where our DFT code's match a calculation with all the electrons."}, "notes": ["Sites are numbered by element in the order of the structure's list, and are given only where an element's atoms differ by 0.05 e or more.", "A Bader charge is not an oxidation state: in a salt it's usually smaller, and in an alloy it also counts how the atoms share the space.", "Our own script averages the atoms' charges, and gives any maximum of the density on a bond between two like atoms of a non-metal or metalloid to those atoms.", "Electrons between the atoms, as in an electride, count as an atom's unless the density has a maximum there."], "structure": {"cell": {"a": 8.557, "b": 9.345, "c": 14.733}, "sites": [["Sr", "8f", 0.25, 0.25, 0.25], ["Sr", "8h", 0, 0.2401, 0], ["Zn", "8i", 0, 0, 0.3337], ["Ge", "8i", 0, 0, 0.1687], ["Ge", "16n", 0.243, 0, 0.4154]], "relaxed_in": "r²SCAN", "starting_structure": "a calculated one from the Alexandria database"}, "values": {"mean_charges_e": {"Sr": 1.36, "Zn": -0.18, "Ge": -0.85}, "charges_of_unlike_sites_e": {"Ge1": -0.89, "Ge2": -0.83}, "mean_basin_volumes_Å3": {"Sr": 20.2, "Zn": 21.1, "Ge": 28.6}}, "ground_state": {"method": "r²SCAN", "program": "our DFT code", "energy_above_hull_meV_per_atom": 26, "magnetic_order": "none"}, "run_times": {"this_property": ["Our DFT code, r²SCAN single point with Bader charges (12 atoms, 288 k-points): 63 s on 4 vCPUs (Intel Xeon)."]}}